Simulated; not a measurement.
{"layers_of": "Al(CH3)", "formula": "AlCH3", "series": "Only the coverage changes.", "face": "Ru(0001)", "about": "Part of a network of reactions for the thermal atomic layer deposition of Ru on itself. The slab was cut from the crystal at rev-vdW-DF2's lattice (a = 2.711, c = 4.276 Å), and is 6.4 Å thick, with its lowest 50% of atoms held. In rev-vdW-DF2's tests of this slab with Cl, CO and an adatom, a finer k-mesh than the energies' moved an energy of adsorption by up to 0.01 eV (0.5%), a wider cell (where the site was the same) by 0.01 eV (0.6%), and more held layers by 0.07 eV (3.3%), where the percentages are of those energies' mean size.", "method": "Plane-wave PAW DFT in our DFT code. rev-vdW-DF2 made the structures and vibrations, from starts that learned potentials proposed, and r²SCAN+rVV10, optB88-vdW and RPBE are single points on those structures. optB88-vdW is close kin to rev-vdW-DF2, so their agreement shows little. RPBE has no dispersion, so it binds large fragments too weakly, to the slab and to each other. A star marks what is adsorbed. Energies are electronic, with no zero-point energy unless they say so. PET-MAD ran with D3 dispersion. The slab is Ru64, with its lowest 32 atoms held, in a cell of 1.02 nm² by 25 Å, with a dipole correction. Its k-mesh is 2×2 shifted for structures and 3×3 shifted for energies, which are extrapolated from a Gaussian smearing of 0.2 eV. Each energy had a search for lower electronic states. rev-vdW-DF2's also tested for a magnet, and the other methods have spin only where it found one. Each layer is the lowest that was found with every copy whole and touching the slab, and with no atom of the slab over about 1.8 Å from its site. It has to repeat with the cell, so an order that doesn't fit is missed. Copies may not come within bonding distance, of about 1.25 single bonds, except by metal, Si or B atoms, or as bare P. Nothing here tests a layer against breaking up, or against a compound of the film.", "known_errors": ["Against 9 binding energies of H, O and small molecules on Ru, Rh and Ir, derived from measurements, the mean absolute error was 0.33 eV (29% of the mean size) in rev-vdW-DF2, 0.49 (43%) in r²SCAN+rVV10, 0.33 (29%) in optB88-vdW and 0.29 (25%) in RPBE. In rev-vdW-DF2, all of them were too strong. RPBE's error is mostly that of NH₃ and two alkanes, which it binds too weakly or not at all. In rev-vdW-DF2, 7 differences between them of over 0.2 eV (0.61 on average) were 25% off, and 100% had the right sign. So rev-vdW-DF2 missed our pass mark (0.2 eV and 25%, with differences under 50% off and 85% right in sign). Trends between faces are barely tested. No measured case had a halogen, a precursor or a large ligand, or was on Mo or a compound.", "Against the 7 densest layers seen in vacuum on Ru and Rh, the mean absolute error was 0.10 of a layer (17% of the mean size) in rev-vdW-DF2, 0.14 (23%) in r²SCAN+rVV10, 0.10 (17%) in optB88-vdW and 0.08 (14%) in RPBE. Ours end where one more molecule binds by under 30 kT, partly at assumed temperatures, and Cl's and Br's were 56% and 31% too dense in rev-vdW-DF2, though slow sticking may limit the measured ones. Against 2 measured falls of binding with coverage on Ru, the mean absolute error was 0.18 eV (41% of the mean size) in rev-vdW-DF2, 0.15 (34%) in r²SCAN+rVV10, 0.18 (40%) in optB88-vdW and 0.07 (16%) in RPBE. So rev-vdW-DF2 met our pass mark (20% in the layers, and 0.2 eV and 50% in the falls). No measured case was of a large ligand, or on Mo or a compound.", "For 42 random fragments and faces, a search twice as long from another seed differed by 0.010 eV a copy on average over 216 counts (4% of their mean change with coverage), and 0.24 at worst, where no atom of the slab had moved by over 0.8 Å. Where one had, it was 0.037 eV a copy on average over 69 counts (11% of their mean change with coverage), and 0.23 at worst.", "In 54 random cases with no spin in the narrower cells, VASP's r²SCAN+rVV10 gave the changes in a copy's mean energy with coverage within 0.011 eV of this program's on average (2.4% of their mean size), and 0.05 eV at worst."], "search": "At each count the learned potential PET-MAD began 48 to 96 relaxations, of ordered and random arrangements and of changes to the lowest. Another learned potential also ranked the lowest, with short anneals. DFT relaxed up to 4 of each count, and a lower one may exist.", "reaction": "Al(solid) + CH4(g) → Al(CH3)* + 0.5 H2(g)", "how_to_read": "A further copy's energy is the mean for those added since the row before. Structures have z from the clean slab's highest atom, and leave out H. Distances between copies leave out H. Only the last listed copy vibrates, with everything else still, and it needn't be a typical one.", "clean_face_in_rev-vdW-DF2": {"sides_Å": [[10.84, 0.0], [-5.42, 9.39]], "repeats_of_its_smallest_cell": 16, "work_function_eV": 5.3, "highest_atoms_Å": "Ru 0.01 1.56 -2.06; Ru -1.35 3.91 -2.06; Ru -2.70 6.26 -2.06; Ru -4.06 8.60 -2.06; Ru 2.72 1.56 -2.06; Ru 1.36 3.91 -2.06; Ru 0.01 6.26 -2.06; Ru -1.35 8.60 -2.06; Ru 5.43 1.56 -2.06; Ru 4.07 3.91 -2.06; Ru 2.72 6.26 -2.06; Ru 1.36 8.60 -2.06; Ru 8.14 1.56 -2.06; Ru 6.78 3.91 -2.06; Ru 5.43 6.26 -2.06; Ru 4.07 8.60 -2.06; Ru 1.36 0.78 0.00; Ru 0.00 3.13 0.00; Ru -1.35 5.48 0.00; Ru -2.71 7.82 0.00; Ru 4.07 0.78 0.00; Ru 2.71 3.13 0.00; Ru 1.36 5.48 0.00; Ru 0.00 7.82 0.00; Ru 6.78 0.78 0.00; Ru 5.42 3.13 0.00; Ru 4.07 5.48 0.00; Ru 2.71 7.82 0.00; Ru 9.49 0.78 0.00; Ru 8.13 3.13 0.00; Ru 6.78 5.48 0.00; Ru 5.42 7.82 0.00"}, "layers": [{"copies": 1, "per_nm²": 1.0, "each_further_copy_eV": {"rev-vdW-DF2": -1.04, "r²SCAN+rVV10": -1.07, "optB88-vdW": -1.13, "RPBE": -0.64, "range": "0.49 eV, 51% of their mean size (0.09 eV without RPBE)", "signs": "agree"}, "in_rev-vdW-DF2": {"copies_by_their_bonds": {"Al to 3 Ru": 1}, "bonds_to_the_slab_Å": {"Al–Ru": "2.56 to 2.57"}, "mean_bader_charge_e": 1.06, "work_function_eV": 5.01, "largest_move_of_a_slab_atom_Å": 0.05, "the_last_copy's_wavenumbers_cm-1": "38 64 67 115 117 236 624 625 641 1159 1391 1391 2936 3019 3020", "structure_Å": "Al 6.78 -0.79 2.01; C 6.78 -0.79 3.97"}}, {"copies": 3, "per_nm²": 2.9, "each_further_copy_eV": {"rev-vdW-DF2": -1.22, "r²SCAN+rVV10": -1.3, "optB88-vdW": -1.31, "RPBE": -0.77, "range": "0.54 eV, 47% of their mean size (0.09 eV without RPBE)", "signs": "agree"}, "mean_of_all_copies_eV": {"rev-vdW-DF2": -1.16, "r²SCAN+rVV10": -1.23, "optB88-vdW": -1.25, "RPBE": -0.73}, "in_rev-vdW-DF2": {"copies_by_their_bonds": {"Al to 3 Ru": 3}, "bonds_to_the_slab_Å": {"Al–Ru": "2.51 to 2.60"}, "to_the_nearest_other_copy_Å": "3.14", "contacts_of_bonding_length_between_copies": {"Al–Al": 2}, "mean_bader_charge_e": 1.08, "work_function_eV": 4.77, "largest_move_of_a_slab_atom_Å": 0.06, "the_last_copy's_wavenumbers_cm-1": "66 94 106 123 159 244 618 629 635 1157 1389 1394 2932 3013 3016", "structure_Å": "Al -1.35 7.04 2.05; C -1.64 7.21 3.99; Al 1.37 8.61 2.01; C 1.64 8.78 3.95; Al -1.36 3.90 2.01; C -1.38 3.59 3.95"}}, {"copies": 4, "per_nm²": 3.9, "each_further_copy_eV": {"rev-vdW-DF2": -1.41, "r²SCAN+rVV10": -1.55, "optB88-vdW": -1.49, "RPBE": -0.88, "range": "0.67 eV, 50% of their mean size (0.14 eV without RPBE)", "signs": "agree"}, "mean_of_all_copies_eV": {"rev-vdW-DF2": -1.23, "r²SCAN+rVV10": -1.31, "optB88-vdW": -1.31, "RPBE": -0.77}, "in_rev-vdW-DF2": {"copies_by_their_bonds": {"Al to 3 Ru": 4}, "bonds_to_the_slab_Å": {"Al–Ru": "2.53 to 2.59"}, "to_the_nearest_other_copy_Å": "3.14", "contacts_of_bonding_length_between_copies": {"Al–Al": 4}, "mean_bader_charge_e": 1.09, "work_function_eV": 4.74, "largest_move_of_a_slab_atom_Å": 0.07, "the_last_copy's_wavenumbers_cm-1": "91 104 144 150 176 248 621 628 630 1157 1389 1394 2927 3005 3021", "structure_Å": "Al 0.01 4.70 2.05; C 0.35 4.89 3.98; Al -0.01 1.55 2.02; C -0.35 1.36 3.95; Al -2.70 9.39 2.05; C -2.37 9.59 3.98; Al -2.72 6.25 2.02; C -3.06 6.06 3.95"}}, {"copies": 6, "per_nm²": 5.9, "each_further_copy_eV": {"rev-vdW-DF2": -1.31, "r²SCAN+rVV10": -1.4, "optB88-vdW": -1.4, "RPBE": -0.71, "range": "0.69 eV, 57% of their mean size (0.09 eV without RPBE)", "signs": "agree"}, "mean_of_all_copies_eV": {"rev-vdW-DF2": -1.25, "r²SCAN+rVV10": -1.34, "optB88-vdW": -1.34, "RPBE": -0.75}, "in_rev-vdW-DF2": {"copies_by_their_bonds": {"Al to 3 Ru": 6}, "bonds_to_the_slab_Å": {"Al–Ru": "2.53 to 2.58"}, "to_the_nearest_other_copy_Å": "3.14 to 3.16", "contacts_of_bonding_length_between_copies": {"Al–Al": 7}, "mean_bader_charge_e": 1.09, "work_function_eV": 4.66, "largest_move_of_a_slab_atom_Å": 0.07, "the_last_copy's_wavenumbers_cm-1": "103 120 147 166 172 252 617 626 635 1156 1389 1393 2928 3000 3024", "structure_Å": "Al -4.02 7.04 2.04; C -3.54 7.18 3.94; Al 1.32 7.04 2.04; C 0.84 7.16 3.95; Al 6.74 3.90 2.01; C 6.25 3.76 3.92; Al 4.07 8.59 2.03; C 4.06 8.46 4.01; Al -1.35 2.37 2.06; C -1.35 2.50 4.03; Al 1.41 3.89 2.02; C 1.89 3.74 3.92"}}, {"copies": 7, "per_nm²": 6.9, "each_further_copy_eV": {"rev-vdW-DF2": -1.32, "r²SCAN+rVV10": -1.44, "optB88-vdW": -1.41, "RPBE": -0.57, "range": "0.87 eV, 73% of their mean size (0.12 eV without RPBE)", "signs": "agree"}, "mean_of_all_copies_eV": {"rev-vdW-DF2": -1.26, "r²SCAN+rVV10": -1.35, "optB88-vdW": -1.35, "RPBE": -0.72}, "in_rev-vdW-DF2": {"copies_by_their_bonds": {"Al to 3 Ru": 7}, "bonds_to_the_slab_Å": {"Al–Ru": "2.53 to 2.56"}, "to_the_nearest_other_copy_Å": "3.13 to 3.17", "contacts_of_bonding_length_between_copies": {"Al–Al": 9}, "mean_bader_charge_e": 1.09, "work_function_eV": 4.66, "largest_move_of_a_slab_atom_Å": 0.07, "the_last_copy's_wavenumbers_cm-1": "143 154 175 184 254 265 616 627 634 1161 1395 1397 2935 3009 3031", "structure_Å": "Al 4.07 -0.73 2.01; C 4.08 -0.12 3.88; Al 1.42 3.87 2.01; C 1.93 3.57 3.89; Al 4.07 8.60 2.03; C 4.07 8.60 4.01; Al 1.33 7.02 2.05; C 1.15 6.91 4.02; Al 6.73 3.89 2.01; C 6.21 3.59 3.88; Al -1.35 2.38 2.05; C -1.36 2.59 4.02; Al -4.02 7.02 2.05; C -3.85 6.92 4.02"}}, {"copies": 9, "per_nm²": 8.8, "each_further_copy_eV": {"rev-vdW-DF2": -0.61, "r²SCAN+rVV10": -0.69, "optB88-vdW": -0.66, "RPBE": 0.36, "range": "1.05 eV, 181% of their mean size (0.08 eV without RPBE)", "signs": "differ, but only by RPBE's"}, "mean_of_all_copies_eV": {"rev-vdW-DF2": -1.12, "r²SCAN+rVV10": -1.21, "optB88-vdW": -1.2, "RPBE": -0.48}, "in_rev-vdW-DF2": {"copies_by_their_bonds": {"Al to 3 Ru": 9}, "bonds_to_the_slab_Å": {"Al–Ru": "2.48 to 2.76"}, "to_the_nearest_other_copy_Å": "3.04 to 3.07", "contacts_of_bonding_length_between_copies": {"Al–Al": 15}, "mean_bader_charge_e": 1.08, "work_function_eV": 4.63, "largest_move_of_a_slab_atom_Å": 0.16, "the_last_copy's_wavenumbers_cm-1": "144 146 176 206 235 264 610 627 643 1150 1405 1410 2963 3041 3052", "structure_Å": "Al -1.18 3.81 2.08; C -0.93 3.68 4.04; Al 0.17 0.10 2.01; C 0.77 0.46 3.85; Al 0.39 6.48 2.07; C 0.80 6.71 4.00; Al 5.03 6.49 2.06; C 4.63 6.74 4.00; Al 6.59 3.81 2.08; C 6.35 3.66 4.04; Al -2.72 6.47 2.08; C -2.72 6.76 4.04; Al 8.13 1.12 2.07; C 8.12 0.65 4.00; Al 5.27 0.09 2.01; C 4.64 0.43 3.85; Al 2.71 4.50 2.01; C 2.72 3.80 3.85"}}, {"copies": 10, "per_nm²": 9.8, "each_further_copy_eV": {"rev-vdW-DF2": 0.31, "r²SCAN+rVV10": 0.08, "optB88-vdW": 0.32, "RPBE": 1.48, "range": "1.40 eV, 256% of their mean size (0.24 eV without RPBE)", "signs": "agree"}, "mean_of_all_copies_eV": {"rev-vdW-DF2": -0.97, "r²SCAN+rVV10": -1.08, "optB88-vdW": -1.05, "RPBE": -0.29}, "in_rev-vdW-DF2": {"copies_by_their_bonds": {"Al to 3 Ru": 10}, "bonds_to_the_slab_Å": {"Al–Ru": "2.48 to 2.71"}, "to_the_nearest_other_copy_Å": "2.93 to 3.04", "contacts_of_bonding_length_between_copies": {"Al–Al": 18}, "mean_bader_charge_e": 1.1, "work_function_eV": 4.71, "largest_move_of_a_slab_atom_Å": 0.15, "the_last_copy's_wavenumbers_cm-1": "178 189 195 243 271 283 602 607 617 1144 1399 1407 2985 3061 3095", "structure_Å": "Al 1.33 6.94 2.02; C 1.17 6.84 3.98; Al -1.24 2.36 2.02; C -1.08 2.28 3.99; Al 5.25 6.16 2.08; C 4.98 6.08 4.04; Al 4.01 2.42 2.02; C 3.99 2.62 3.99; Al 1.36 3.91 1.98; C 1.36 3.91 3.95; Al 3.73 8.78 2.05; C 3.36 8.85 3.99; Al -1.04 8.81 2.05; C -0.79 9.10 3.99; Al -2.54 6.16 2.08; C -2.33 5.97 4.04; Al 6.79 3.54 2.05; C 6.92 3.19 3.99; Al 1.35 -0.58 2.08; C 1.42 -0.30 4.04"}}, {"copies": 12, "per_nm²": 11.8, "each_further_copy_eV": {"rev-vdW-DF2": 1.7, "r²SCAN+rVV10": 1.49, "optB88-vdW": 1.87, "RPBE": 2.85, "range": "1.36 eV, 69% of their mean size (0.38 eV without RPBE)", "signs": "agree"}, "mean_of_all_copies_eV": {"rev-vdW-DF2": -0.53, "r²SCAN+rVV10": -0.65, "optB88-vdW": -0.56, "RPBE": 0.24}, "in_rev-vdW-DF2": {"copies_by_their_bonds": {"Al to 3 Ru": 12}, "bonds_to_the_slab_Å": {"Al–Ru": "2.45 to 2.74"}, "to_the_nearest_other_copy_Å": "2.05 to 2.96", "contacts_of_bonding_length_between_copies": {"Al–Al": 26, "Al–C": 5}, "mean_bader_charge_e": 1.09, "work_function_eV": 3.88, "largest_move_of_a_slab_atom_Å": 0.1, "the_last_copy's_wavenumbers_cm-1": "233 266 292 316 366 426 513 617 647 1260 1377 1394 2912 2948 3053", "structure_Å": "Al 1.68 4.07 2.08; C 1.63 4.03 4.14; Al -4.00 8.75 1.97; C -3.80 7.00 3.80; Al 4.06 2.30 2.06; C 4.07 2.32 4.10; Al 3.90 8.49 2.12; C 4.08 8.46 4.15; Al -1.06 8.78 2.07; C -1.19 8.69 4.12; Al 7.97 1.47 1.94; C 7.13 0.88 3.59; Al -2.66 6.27 2.06; C -1.30 5.40 3.40; Al 6.57 3.81 2.11; C 6.66 3.94 4.14; Al 1.31 7.05 2.08; C 1.29 6.99 4.14; Al 5.52 6.32 2.06; C 4.18 5.61 3.29; Al -1.36 3.85 2.06; C -1.12 2.58 3.80; Al 0.01 1.60 2.02; C 1.19 0.73 3.53"}}, {"copies": 13, "per_nm²": 12.8, "each_further_copy_eV": {"rev-vdW-DF2": 5.3, "r²SCAN+rVV10": 5.28, "optB88-vdW": 5.53, "RPBE": 6.41, "range": "1.13 eV, 20% of their mean size (0.25 eV without RPBE)", "signs": "agree"}, "mean_of_all_copies_eV": {"rev-vdW-DF2": -0.08, "r²SCAN+rVV10": -0.19, "optB88-vdW": -0.09, "RPBE": 0.71}, "in_rev-vdW-DF2": {"copies_by_their_bonds": {"Al to 3 Ru": 12, "Al to 3 Ru; C to 1 Ru; H to 1 Ru": 1}, "bonds_to_the_slab_Å": {"Al–Ru": "2.33 to 2.93", "C–Ru": "2.32", "H–Ru": "2.01"}, "to_the_nearest_other_copy_Å": "2.07 to 2.85", "contacts_of_bonding_length_between_copies": {"Al–Al": 30, "Al–C": 5, "Al–H": 2}, "mean_bader_charge_e": 1.03, "work_function_eV": 3.64, "largest_move_of_a_slab_atom_Å": 0.15, "the_last_copy_is_bonded": "Al to 3 Ru; C to 1 Ru; H to 1 Ru", "the_last_copy's_wavenumbers_cm-1": "243 289 353 388 464 479 555 582 764 1159 1302 1397 2113 2813 3079", "structure_Å": "Al -1.07 8.37 2.25; C -1.13 8.57 4.39; Al 6.73 3.88 2.15; C 6.80 3.91 4.21; Al 3.88 8.56 2.11; C 3.88 8.86 4.16; Al 5.22 6.17 1.94; C 4.28 5.89 3.66; Al 4.00 3.74 2.27; C 4.00 3.02 4.29; Al 1.42 7.00 2.07; C 1.33 7.01 4.12; Al 1.40 4.12 2.08; C 1.30 4.07 4.16; Al -2.77 6.24 2.02; C -1.49 5.61 3.44; Al 8.16 1.55 2.01; C 6.87 0.92 3.51; Al 0.23 1.51 1.96; C 1.13 0.73 3.69; Al -4.10 8.50 2.09; C -3.89 7.16 3.84; Al -1.35 3.89 2.13; C -1.33 2.76 3.90; Al 5.65 1.32 1.82; C 3.75 0.96 2.26"}}, {"copies": 14, "per_nm²": 13.8, "each_further_copy_eV": {"rev-vdW-DF2": 6.59, "r²SCAN+rVV10": 6.84, "optB88-vdW": 6.45, "RPBE": 7.26, "range": "0.81 eV, 12% of their mean size (0.39 eV without RPBE)", "signs": "agree"}, "mean_of_all_copies_eV": {"rev-vdW-DF2": 0.4, "r²SCAN+rVV10": 0.31, "optB88-vdW": 0.38, "RPBE": 1.18}, "in_rev-vdW-DF2": {"copies_by_their_bonds": {"Al to 3 Ru": 8, "Al to 2 Ru": 4, "Al to 4 Ru": 2}, "bonds_to_the_slab_Å": {"Al–Ru": "2.36 to 3.16"}, "to_the_nearest_other_copy_Å": "2.15 to 2.66", "contacts_of_bonding_length_between_copies": {"Al–Al": 36, "Al–C": 8, "Al–H": 4}, "mean_bader_charge_e": 0.89, "work_function_eV": 3.76, "largest_move_of_a_slab_atom_Å": 0.29, "the_last_copy_is_bonded": "Al to 4 Ru", "the_last_copy's_wavenumbers_cm-1": "225 296 342 373 422 545 651 719 1032 1235 1258 1550 2235 2437 3186", "structure_Å": "Al -4.76 9.02 2.49; C -4.46 8.94 4.56; Al 0.42 9.18 2.39; C 1.13 8.80 4.30; Al -2.05 4.32 2.49; C -1.75 4.24 4.56; Al 4.33 2.02 1.92; C 4.19 1.04 3.67; Al 3.13 4.49 2.39; C 3.84 4.11 4.30; Al 4.27 7.00 2.28; C 3.96 7.19 4.29; Al 1.67 2.13 2.55; C 1.54 2.37 4.66; Al -1.04 6.83 2.55; C -1.17 7.06 4.66; Al 8.47 -0.05 1.93; C 9.22 0.94 3.64; Al 6.98 2.31 2.28; C 6.67 2.50 4.29; Al 5.76 4.64 1.93; C 6.51 5.64 3.64; Al 1.62 6.71 1.92; C 1.48 5.73 3.67; Al -0.93 1.98 1.84; C 0.02 3.51 2.67; Al -3.64 6.67 1.84; C -2.69 8.20 2.67"}}], "denser_layers": "The search stopped once further copies bound over 3.5 eV more weakly than a lone one on PET-MAD. Beyond 12 in the cell further copies bind over 3.5 eV more weakly than a lone one in rev-vdW-DF2, so those rows are forced packings. A real layer may saturate well before that.", "unevenness": "In rev-vdW-DF2 these counts lie above patches of a thinner and a denser layer: 3 (0.30 eV a cell), 4 (0.15 eV a cell). Either the copies gather into islands, or the cell or the search missed a lower arrangement.", "lower_structures": ["In rev-vdW-DF2, with 13 in the cell, a start in which a copy broke up ended 7.03 eV a cell lower, so that layer is at best metastable.", "In rev-vdW-DF2, with 14 in the cell, a start in which a copy broke up ended 13.93 eV a cell lower, so that layer is at best metastable."], "whether_the_methods_agree_on_further_copies": {"margin_eV": 0.05, "on_each_member's_sign": {"agree": 9, "disagree": 1}, "on_each_pair's_order": {"agree": 41, "disagree": 3, "too_close_to_tell": 1}}, "run_times": ["a search for a fragment's layers with the learned potential PET-MAD (134 atoms): 3,750 s on 16 vCPUs (AMD EPYC).", "anneals by molecular dynamics, and relaxations with a learned potential, and not DFT, 10 runs (69 to 134 atoms): 94 to 186 s each on one shared H100.", "relaxations with a learned potential, and not DFT, 10 runs (69 to 134 atoms): 2 to 7 s each on one shared H100.", "rev-vdW-DF2 relaxation of a slab in our DFT code, 41 runs (64 to 134 atoms): 29 to 794 s each on 16 vCPUs (AMD EPYC).", "rev-vdW-DF2 single point on a slab in our DFT code, with a search for lower electronic states, 12 runs (64 to 134 atoms): 18 to 343 s each on 16 vCPUs (AMD EPYC).", "r²SCAN+rVV10 single point on a slab in our DFT code, with a search for lower electronic states, 11 runs (64 to 134 atoms): 115 to 201 s each on 16 vCPUs (AMD EPYC).", "optB88-vdW single point on a slab in our DFT code, with a search for lower electronic states, 11 runs (64 to 134 atoms): 35 to 79 s each on 16 vCPUs (AMD EPYC).", "RPBE single point on a slab in our DFT code, with a search for lower electronic states, 11 runs (64 to 134 atoms): 31 to 58 s each on 16 vCPUs (AMD EPYC).", "rev-vdW-DF2 force constants of an adsorbate by finite differences in our DFT code, 10 runs (69 to 134 atoms): 347 to 600 s each on 16 vCPUs (AMD EPYC)."]}